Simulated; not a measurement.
{"material": "amorphous Si₅₁B₃₂Al₁₇ oxynitride with 9% N", "family": "silicate glasses and oxynitrides", "design": {"base": "Si", "second": "Al", "second_percent": 17, "third": "B", "third_percent": 32, "fourth": null, "fourth_percent": 0, "nitrogen": 9}, "nominal_atomic_percent": {"Al": 6.34, "B": 11.94, "N": 5.64, "O": 57.04, "Si": 19.03}, "method": "One cell of this glass, which learned potentials quenched from the melt and DFT then relaxed. One cell's values scatter about the glass's. Springs kept the hot anions from pairing. So fast a quench leaves more disorder than a real glass has, and the composition may really crystallise or unmix. VASP then calculated the cells in r²SCAN+rVV10 at one k-point, without spin. A cell counts as relaxed if no force is over 0.15 eV/Å. A learned potential proposes how the ions follow a strain or a field, and directions in which it slides are pinned. That can leave one cell's modulus a fifth too high. The moduli are Voigt's averages, an upper bound. Neighbours are counted within 1.32 times the cation's usual distance to its three nearest anions, and their means are over the cations. The mean bond length averages each kind of bond's median. The formation energy is from the elements' crystals and molecules, whose runs had their own cutoff and k-meshes, with no correction. The electrons' responses are plain r²SCAN's. The spectrum is of independent electrons on a finer mesh, with the empty bands raised by HSE06's shift. Tauc's line is fitted where α is 30,000 to 200,000 per cm, and no gap is given where it ends well below the cells' lowest transitions. The index is at 633 nm, from ε∞ in a finite field, with that spectrum's dispersion.", "check_against_measurements": {"summary": "Against measurements on dense films and bulk glasses of oxides and oxynitrides, this method's mean error, and its root-mean-square error in a change, were: density 1% low and 5% (45 cases); Young's modulus 18% low and 21% (29 cases); index 1% high and 3% (34 cases); dielectric constant κ 3% low and 37% (76 cases); Tauc gap 13% low and 23% (31 cases, and 1 with no value). Over amorphous materials of all sorts, they were 1% high and 2% for 50 bond lengths, and 1% high and 13% for 53 coordination numbers. No formation energy or thermal conductivity was compared.", "properties": {"density": {"bar": "met", "least_change_taken_as_resolved": "12%"}, "Young's modulus": {"bar": "missed, with an error in a change of 21% (23% among films), against a bar of 11% and 64% for predicting no change", "least_change_taken_as_resolved": "26%"}, "refractive index": {"bar": "missed, with an error in a change of 4.1% among films, against a bar of 3.5% and 19% for predicting no change", "least_change_taken_as_resolved": "7%"}, "dielectric constant κ": {"bar": "missed, with an error in a change of 37% (45% among films), against a bar of 15% and 90% for predicting no change", "least_change_taken_as_resolved": "57%"}, "Tauc gap": {"bar": "missed, with an error in a change of 23%, against a bar of 9% and 39% for predicting no change", "least_change_taken_as_resolved": "26%"}, "mean bond length": {"bar": "missed, with an error in a change of 2.7% among films, against a bar of 2% and 22% for predicting no change", "least_change_taken_as_resolved": "4%"}, "mean coordination number": {"bar": "missed, with an error in a change of 13% (15% among films), against a bar of 10% and 69% for predicting no change", "least_change_taken_as_resolved": "17%"}}}, "caution": "Some of these results are doubtful; see the notes after them.", "atoms_in_the_cell": {"Al": 6, "B": 12, "N": 6, "O": 56, "Si": 19}, "density_g_per_cm3": 2.153, "youngs_modulus_gpa": 59.646, "mean_coordination": 3.649, "mean_bond_length_angstrom": 1.582, "formation_energy_ev_per_atom": -2.631, "static_dielectric_constant": 4.162, "refractive_index": 1.511, "tauc_gap_ev": 6.815, "bulk_modulus_gpa": 41.952, "shear_modulus_gpa": 23.612, "electronic_dielectric_constant": 2.252, "hse06_gap_between_levels_at_gamma_ev": 5.206, "failures": [], "structure_from_the_learned_potential": {"cubic_cell_side_angstrom": 11.191, "positions_angstrom": {"Al": [[5.898, 1.97, 0.274], [2.592, 4.663, 2.799], [10.419, 1.752, 2.6], [7.888, 8.543, 2.556], [7.288, 9.449, 5.449], [7.339, 1.775, 2.956]], "B": [[2.664, 10.279, 2.634], [11.077, 5.974, 2.774], [7.953, 3.751, 10.56], [6.428, 4.15, 4.394], [4.249, 1.734, 6.871], [0.891, 7.656, 8.995], [4.135, 3.122, 4.725], [7.844, 6.769, 9.426], [5.253, 8.648, 1.453], [8.735, 8.56, 11.049], [3.11, 2.227, 1.079], [1.133, 5.885, 10.836]], "N": [[1.84, 1.734, 0.543], [0.421, 4.594, 11.152], [4.311, 8.056, 0.784], [8.437, 10.767, 6.011], [6.192, 9.255, 2.227], [0.303, 8.941, 8.748]], "O": [[10.781, 5.025, 7.678], [7.258, 3.28, 3.856], [1.577, 9.907, 6.344], [2.296, 4.835, 7.664], [2.796, 3.355, 4.204], [8.662, 4.641, 0.087], [5.024, 4.005, 4.284], [8.988, 1.086, 3.541], [6.189, 0.611, 3.431], [3.457, 2.491, 7.688], [8.233, 4.388, 7.297], [5.702, 9.706, 4.855], [6.536, 2.518, 7.963], [7.282, 1.945, 1.248], [8.878, 8.572, 1.175], [9.342, 6.146, 5.752], [2.457, 3.508, 9.878], [7.384, 7.792, 5.969], [10.12, 5.749, 1.841], [10.828, 10.881, 4.726], [3.953, 10.536, 2.923], [8.555, 3.041, 9.567], [9.328, 9.494, 10.26], [7.892, 7.034, 3.454], [10.794, 7.019, 3.659], [1.884, 0.987, 5.181], [8.998, 1.888, 7.25], [3.678, 5.925, 2.433], [8.457, 9.634, 3.864], [5.586, 1.1, 10.008], [0.56, 6.775, 9.971], [7.37, 0.06, 8.375], [2.328, 6.18, 0.193], [0.987, 5.228, 2.904], [1.638, 7.402, 7.823], [1.814, 9.946, 3.677], [4.832, 5.532, 0.089], [4.372, 1.894, 1.148], [2.17, 10.421, 1.365], [6.511, 3.707, 10.643], [0.428, 10.929, 10.513], [2.744, 3.648, 1.306], [10.066, 3.022, 1.505], [4.637, 4.544, 8.859], [0.342, 2.508, 3.687], [7.896, 7.619, 10.455], [0.848, 5.817, 5.616], [8.854, 6.681, 8.463], [4.379, 2.089, 5.554], [6.814, 5.28, 5.086], [11.021, 0.37, 1.797], [4.923, 0.665, 7.386], [6.77, 5.915, 9.314], [10.044, 11.049, 8.33], [0.934, 3.261, 6.154], [10.933, 8.176, 6.086]], "Si": [[10.11, 4.461, 0.851], [1.405, 2.482, 4.826], [1.597, 3.372, 0.04], [10.851, 6.833, 5.227], [1.026, 0.215, 0.753], [10.602, 10.133, 9.543], [1.229, 10.702, 4.959], [5.641, 5.018, 10.028], [7.694, 6.605, 4.955], [5.5, 10.366, 3.396], [9.289, 5.57, 7.39], [6.066, 1.022, 8.501], [3.234, 3.839, 8.524], [0.943, 4.735, 6.815], [9.228, 10.932, 4.524], [3.795, 6.499, 0.923], [8.732, 0.286, 7.49], [8.081, 2.957, 8.005], [0.858, 8.726, 7.153]]}}, "structure_relaxed_by_dft": {"cubic_cell_side_angstrom": 11.166, "positions_angstrom": {"Al": [[5.883, 1.96, 0.276], [2.594, 4.686, 2.812], [10.401, 1.741, 2.585], [7.888, 8.508, 2.549], [7.279, 9.41, 5.435], [7.348, 1.749, 2.923]], "B": [[2.671, 10.236, 2.615], [11.044, 5.96, 2.765], [7.926, 3.715, 10.534], [6.429, 4.123, 4.336], [4.238, 1.729, 6.841], [0.838, 7.66, 8.996], [4.135, 3.101, 4.684], [7.843, 6.775, 9.428], [5.247, 8.627, 1.436], [8.738, 8.583, 11.042], [3.118, 2.224, 1.117], [1.128, 5.882, 10.808]], "N": [[1.844, 1.737, 0.587], [0.432, 4.583, 11.112], [4.284, 8.078, 0.762], [8.426, 10.733, 5.995], [6.197, 9.225, 2.204], [0.258, 8.949, 8.721]], "O": [[10.727, 4.966, 7.678], [7.278, 3.264, 3.802], [1.587, 9.869, 6.325], [2.26, 4.824, 7.696], [2.784, 3.353, 4.195], [8.649, 4.618, 0.058], [5.026, 3.966, 4.202], [8.978, 1.06, 3.517], [6.191, 0.602, 3.413], [3.474, 2.519, 7.648], [8.156, 4.408, 7.305], [5.697, 9.67, 4.835], [6.466, 2.514, 7.935], [7.297, 1.903, 1.211], [8.908, 8.553, 1.192], [9.312, 6.113, 5.749], [2.503, 3.461, 9.886], [7.367, 7.754, 5.969], [10.091, 5.728, 1.822], [10.817, 10.84, 4.719], [3.958, 10.507, 2.903], [8.5, 2.997, 9.531], [9.299, 9.552, 10.269], [7.879, 7.004, 3.448], [10.752, 7.003, 3.655], [1.902, 0.976, 5.134], [8.925, 1.911, 7.178], [3.654, 5.968, 2.441], [8.444, 9.589, 3.861], [5.539, 1.103, 9.99], [0.524, 6.8, 9.994], [7.342, 0.079, 8.355], [2.345, 6.157, 0.16], [0.984, 5.222, 2.901], [1.599, 7.38, 7.827], [1.827, 9.895, 3.661], [4.848, 5.543, 0.126], [4.382, 1.896, 1.181], [2.177, 10.379, 1.344], [6.482, 3.688, 10.634], [0.437, 10.944, 10.477], [2.754, 3.654, 1.344], [10.056, 3.0, 1.477], [4.629, 4.573, 8.855], [0.324, 2.507, 3.683], [7.9, 7.645, 10.438], [0.827, 5.787, 5.621], [8.851, 6.676, 8.462], [4.39, 2.084, 5.524], [6.794, 5.242, 5.061], [11.018, 0.352, 1.805], [4.879, 0.64, 7.367], [6.773, 5.916, 9.333], [10.012, 11.095, 8.318], [0.942, 3.232, 6.154], [10.89, 8.155, 6.075]], "Si": [[10.093, 4.442, 0.826], [1.402, 2.474, 4.81], [1.622, 3.376, 0.062], [10.815, 6.808, 5.222], [1.039, 0.214, 0.748], [10.567, 10.16, 9.517], [1.243, 10.662, 4.939], [5.636, 5.02, 10.031], [7.671, 6.571, 4.947], [5.5, 10.332, 3.377], [9.252, 5.553, 7.39], [6.017, 1.011, 8.482], [3.24, 3.839, 8.519], [0.927, 4.705, 6.823], [9.219, 10.893, 4.511], [3.784, 6.513, 0.919], [8.698, 0.309, 7.46], [8.011, 2.956, 7.969], [0.843, 8.707, 7.145]]}}, "notes_on_the_results": {"known_limit": "Over the 6 cells of amorphous Si₅₁B₃₂Al₁₇ oxynitride with 9% N, 5 of the 72 B atoms have only two neighbours. The learned potential's fast quench often leaves such atoms, so boron's coordination here, and the properties that depend on it, needn't be a real glass's."}, "run_times": ["melt and quench on the learned potential PET-MAD-S 1.6 (with VASP's single points, to correct its pressure), 6 runs (99 to 102 atoms): 7,510 to 9,007 s each on 4 vCPUs (AMD EPYC).", "r²SCAN+rVV10 relaxation in VASP, 6 runs (99 to 102 atoms): 261 to 1,174 s each on 16 vCPUs (AMD EPYC, Intel Xeon).", "r²SCAN response to a field in VASP, 4 runs (99 to 102 atoms): 1,263 to 1,694 s each on 16 vCPUs (AMD EPYC).", "r²SCAN+rVV10 force constants in VASP, 4 runs (99 to 102 atoms): 577 to 804 s each on 16 vCPUs (AMD EPYC).", "r²SCAN+rVV10 elastic constants in VASP, 6 runs (99 to 102 atoms): 670 to 1,300 s each on 16 vCPUs (AMD EPYC).", "HSE06 levels in VASP, 4 runs (99 to 102 atoms): 113 to 207 s each on 16 vCPUs (AMD EPYC, Intel Xeon).", "r²SCAN optical spectrum in VASP, 4 runs (99 to 102 atoms): 429 to 822 s each on 16 vCPUs (AMD EPYC, Intel Xeon).", "r²SCAN response to a field in VASP (again, by damped steps, as the Born charges had missed their sum rule) (99 atoms): 1,649 s on 16 vCPUs (AMD EPYC)."]}